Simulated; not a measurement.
{"formula": "InSn2Bi", "space_group": "I-42d", "property": "relaxed structure and formation energy", "method": {"name": "r²SCAN+rVV10", "program": "dft"}, "notes": ["A learned potential took the relaxation's first steps, and DFT finished it. No distortion of lower symmetry was looked for, except any that an order of spins or orbitals brings, so the crystal may be unstable against one.", "The hull is built from a list of measured and predicted phases of these elements, in the same method. Most of those were relaxed by a learned potential and then loosely by DFT, which in a few left the potential's cell as it was.", "Without spin–orbit coupling, which lowers free atoms of Tl, Pb, Bi and Po, the cohesive energy is too high.", "The states at the Fermi level are averaged over about 0.1 eV.", "The formation energy is relative to fcc In, grey Sn and rhombohedral Bi.", "Our list of phases has no other structure of this formula, so none was compared."], "values": {"formation_energy_eV_per_atom": 0.081, "energy_above_hull_meV_per_atom": 101, "cohesive_energy_eV_per_atom": 2.95, "band_gap_eV": 0.0, "states_at_fermi_level_per_eV_per_atom": 0.11, "unenhanced_sommerfeld_coefficient_mJ_per_K2_per_mol_of_atoms": 0.25, "density_g_per_cm3": 6.32, "volume_Å3_per_atom": 36.85, "magnetic_order": "none", "formation_energy_with_spin_orbit_eV_per_atom": 0.09, "band_gap_with_spin_orbit_eV": 0.0, "states_at_fermi_level_with_spin_orbit_per_eV_per_atom": null, "dimensions_of_bonding": 3, "is_polar": false, "nearest_neighbours_Å": {"In–Sn": 2.82, "Sn–Bi": 2.95}, "neighbours": {"In": "4 Sn at 2.82 Å [tetrahedron]", "Sn": "2 In at 2.82 Å and 2 Bi at 2.95 Å", "Bi": "4 Sn at 2.95 Å [tetrahedron]"}, "lowest_mixture_of_other_formulas": [{"formula": "InBi", "space_group": "F-43m", "share_of_atoms": 0.5, "formation_energy_eV_per_atom": -0.04, "structure_is_from": "the Materials Project"}, {"formula": "Sn", "share_of_atoms": 0.5}], "energy_above_that_mixture_meV_per_atom": 101}, "structure": {"cell": {"a": 6.64, "c": 13.374}, "sites": [["In", "4a", 0, 0, 0], ["Sn", "8d", 0.2331, 0.25, 0.125], ["Bi", "4b", 0, 0, 0.5]], "relaxed_in": "r²SCAN+rVV10", "before_relaxation": {"source": "a calculated one from the Alexandria database", "space_group": "I-42d", "cell": {"a": 6.764, "c": 13.585}, "sites": [["In", "4a", 0, 0, 0], ["Sn", "8d", 0.2338, 0.25, 0.125], ["Bi", "4b", 0, 0, 0.5]]}}, "notes_on_the_results": {"notes": ["The values with spin–orbit coupling rest on a further run, with no atom moved. All the others leave it out. Its states at the Fermi level have no value with spin–orbit coupling, since the further runs, on their own k-points, don't agree well enough with the ground state.", "The InBi in the mixture lies 13 meV per atom below a measured form, which is in space group P4/nmm (COD 9008957).", "No moments survive from a start with parallel spins.", "It has no gap, as the valence and conduction bands overlap, by at least 0.33 eV.", "With spin–orbit coupling it has no gap, as the valence and conduction bands overlap by at least 0.67 eV. Without it there is none, as they overlap by at least 0.33 eV. The two overlaps come from different k-points, so a change in them needn't all be the coupling's."], "on_the_method": {"known_error": "On compounds with a large volume per atom in our tests, it missed measured formation enthalpies by 0.06 eV per atom and volumes by 1.7% on average. Its competing phases and elements may have used any of our builds. Put on one zero, their energies agreed within 0.13 meV per atom in nine of ten, but about one magnetic run in fifty ended in another state."}}, "run_times": {"relaxation_and_ground_state": ["The learned potential PET-MAD, first guess at the structure, which DFT may not use (8 atoms): 10 s on 4 vCPUs (Intel Xeon).", "r²SCAN+rVV10 single point, 3 runs (8 atoms): from 17 s (147 k-points, light settings) to 29 s (147 k-points, spin-polarised, light settings) on 4 vCPUs (Intel Xeon), summing to 69 s.", "r²SCAN+rVV10 relaxation, 2 runs (8 atoms): 9 s (147 k-points, 5 steps) and 14 s (392 k-points, 3 steps) on 16 vCPUs.", "r²SCAN+rVV10 single point with band energies, 2 runs (8 atoms, 147 k-points): 9 s (bands at 90 k-points) and 15 s (bands at 278 k-points) on 16 vCPUs (AMD EPYC).", "r²SCAN+rVV10 single point with band energies, 2 runs (8 atoms, 147 k-points): 24 s (bands at 8 k-points) and 36 s (bands at 22 k-points) on 4 vCPUs (Intel Xeon).", "r²SCAN+rVV10 single point with density of states (8 atoms, 75 k-points, 600-point k-mesh for the density of states): 11 s on 16 vCPUs (AMD EPYC).", "r²SCAN+rVV10+SOC single point with density of states (8 atoms, 75 k-points, 600-point k-mesh for the density of states): 16 s on 16 vCPUs (AMD EPYC).", "r²SCAN+rVV10+SOC single point with band energies (8 atoms, 75 k-points, bands at 10 k-points): 12 s on 16 vCPUs (AMD EPYC).", "Together these used 32 vCPU-minutes."]}}